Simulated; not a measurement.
{"formula": "YPtSb", "space_group": "F-43m", "property": "pair of antisites", "of": {"defect": "Sb and Y on each other's sites", "charge": 0}, "method": {"name": "r²SCAN supercell, relaxed in a fixed cell", "program": "dft", "known_error": "It wasn't checked against measurement; in our tests larger cells changed it by up to 0.52 eV, and may change it by more where the two atoms aren't neighbours or leave their sites."}, "notes": ["Two nearby atoms of unlike elements, from among Pt, Sb and Y, were exchanged in a supercell of 60 atoms that repeats every 12.3 Å, and all atoms were relaxed in the fixed cell.", "Only the neutral defect was calculated, though in a crystal with a gap a charged one may cost less.", "The values leave out spin–orbit coupling.", "The remaining notes are on the crystal's structure and ground state.", "The ground state's two gaps alone don't show whether spin–orbit coupling has inverted the bands.", "With spin–orbit coupling a gap in r²SCAN is usually too narrow, unless the bands are inverted, so it needn't be nearer the real one than the gap without."], "caution": "The crystal's structure or ground state is in some doubt; see the notes after the results.", "structure": {"cell": {"a": 6.585}, "sites": [["Y", "4a", 0, 0, 0], ["Pt", "4c", 0.25, 0.25, 0.25], ["Sb", "4b", 0.5, 0.5, 0.5]], "relaxed_in": "r²SCAN", "starting_structure": "a measured one from the Crystallography Open Database"}, "values": {"energy_to_exchange_two_nearby_atoms_eV": 5.54}, "ground_state": {"method": "r²SCAN", "program": "dft", "energy_above_hull_meV_per_atom": 0, "magnetic_order": "none"}, "notes_on_the_results": {"notes": ["The cheapest pair that stays exchanged is Sb–Y (3.29 Å), whose exchange takes 5.54 eV.", "The mean distance to the atoms that were nearest to each site goes from 2.85 to 2.80 Å with Y on Sb's site (4 Pt) and from 2.85 to 2.74 Å with Sb on Y's site (4 Pt).", "The crystal's gap in r²SCAN is 0.46 eV, and the swap leaves 2.0 empty states in it, about 0.1 eV above the valence band (from −0.3 to 0.2 eV in this cell).", "A learned potential (PET-OMat) gave DFT its first guesses, and found no other low minimum by pushing the atoms around this pair, leaving aside any in which it goes back. Also relaxed: Pt–Sb (5.46 Å), 1.18 eV higher. Pt–Y (2.85 Å) and Pt–Sb (2.85 Å) don't count, since on relaxing one of the two atoms goes back to its own site. But the exchange of Pt–Y (2.85 Å) then leaves another defect, with an atom of Pt 2.9 Å from the nearest Pt site. That takes only about 2.7 eV, on the relaxation's k-points and with no further check, so the crystal may disorder more easily than its swap suggests. A further pair was relaxed only with that potential, which puts Pt–Y (5.46 Å) higher, though it can misrank them.", "The remaining notes are on the crystal's structure and ground state.", "Without spin–orbit coupling, a narrow gap in r²SCAN of a compound of Sb, Te, Hg or Tl can be too wide as well as too narrow."]}, "run_times": {"this_property": ["The learned potential PET-OMat, relaxations of a supercell with an antisite pair, 2 runs (60 atoms): 41 s (2 defect positions) and 43 s (3 defect positions) on 16 vCPUs (AMD EPYC).", "r²SCAN relaxation in a fixed cell, 6 runs (60 atoms, 2×2×2 k-mesh): from 41 s (4 steps) to 3.8 min (23 steps) on 16 vCPUs (AMD EPYC), summing to 10 min.", "r²SCAN single point, 10 runs (60 atoms): from 57 s to 2.2 min (both of those: 2×2×2 k-mesh, spin-polarised) on 16 vCPUs (AMD EPYC), summing to 14 min.", "r²SCAN single point, 2 runs (3 atoms): 6 s (160 k-points) and 7 s (540 k-points) on 4 vCPUs (AMD EPYC).", "Together these used 6.8 vCPU-hours.", "Its runs, timed or not, include those on the perfect crystal."]}}